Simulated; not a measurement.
{"formula": "Ti3NbN", "space_group": "Pm-3m", "property": "Bader charges", "method": {"name": "r²SCAN, with Bader's analysis of the density", "program": "our DFT code", "known_error": "In our tests on over 100 crystals, our DFT code's and VASP's mean charges of an element differed by 0.01 e in the median, and by about 0.3 e at most, in perchlorates, where our DFT code's match a calculation with all the electrons."}, "notes": ["A Bader charge is not an oxidation state: in a salt it's usually smaller, and in an alloy it also counts how the atoms share the space.", "Our own script averages the atoms' charges, and gives any maximum of the density on a bond between two like atoms of a non-metal or metalloid to those atoms.", "Electrons between the atoms, as in an electride, count as an atom's unless the density has a maximum there."], "structure": {"cell": {"a": 4.168}, "sites": [["Ti", "3c", 0, 0.5, 0.5], ["Nb", "1a", 0, 0, 0], ["N", "1b", 0.5, 0.5, 0.5]], "relaxed_in": "r²SCAN", "starting_structure": "a calculated one from the Open Quantum Materials Database"}, "values": {"mean_charges_e": {"Ti": 1.05, "Nb": -1.19, "N": -1.97}, "mean_basin_volumes_Å3": {"Ti": 11.8, "Nb": 25.7, "N": 11.4}}, "ground_state": {"method": "r²SCAN", "program": "our DFT code", "energy_above_hull_meV_per_atom": 67, "magnetic_order": "none"}, "run_times": {"this_property": ["Our DFT code, r²SCAN single point with Bader charges (5 atoms, 1,372 k-points): 9 s on 4 vCPUs (AMD EPYC)."]}}